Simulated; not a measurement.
{"formula": "NaBaH", "space_group": "P4/nmm", "property": "plasma frequency and Fermi velocity", "method": {"name": "r²SCAN+rVV10", "program": "The DFT code and BoltzTraP2 26.3.1", "known_error": "In our tests on 28 metals, its plasma frequencies missed the measured ones by 13% in the median and were mostly too high, most of all in the magnets Fe and FeSn, at 1.7 and 2.6 times the measured."}, "notes": ["BoltzTraP2 interpolated the bands from 2745 irreducible k-points. The sums over the Fermi surface are at 300 K, without spin–orbit coupling, averaged over magnetic domains. The plasma frequency is Drude's, unscreened. All electrons are taken to have one mean free path λ, which isn't calculated. Correlations that make electrons heavier are left out.", "These are the figures of the magnetic order that is given, and can change much with that order."], "caution": "The crystal's structure or ground state is in some doubt; see the notes after the results.", "structure": {"origin_choice": 2, "cell": {"a": 4.469, "c": 10.293}, "sites": [["Na", "2c", 0.25, 0.25, 0.4167], ["Ba", "2c", 0.25, 0.25, 0.8646], ["H", "2a", 0.75, 0.25, 0]], "relaxed_in": "r²SCAN+rVV10", "starting_structure": "a calculated one, made by putting other elements into a structure from the Materials Project or the Crystallography Open Database and relaxing it with the learned potential PET-OMat"}, "values": {"plasma_frequency_eV": 1.8, "rms_fermi_velocity_1e5_m_per_s": 4.21, "resistivity_times_mean_free_path_1e-16_ohm_m2": 68.4, "lowest_plasma_frequency_eV": 1.64, "highest_plasma_frequency_eV": 1.87, "resistivity_times_mean_free_path_along_best_axis_1e-16_ohm_m2": 65.5, "resistivity_times_mean_free_path_along_worst_axis_1e-16_ohm_m2": 74.9}, "ground_state": {"method": "r²SCAN+rVV10", "program": "dft", "energy_above_hull_meV_per_atom": null, "magnetic_order": "antiferromagnetic"}, "notes_on_the_results": {"notes": ["The plasma frequency is 1.87 eV in the ab plane and 1.64 along c, with a root mean square of 1.80. On their own k-mesh, these sums have 0.24 states per eV and atom at the Fermi level.", "The resistivity times λ is 65.5 × 10⁻¹⁶ Ω m² in the ab plane and 74.9 along c, with a harmonic mean of 68.4.", "The remaining notes are on the crystal's structure and ground state.", "The crystal's relaxation began in space group C2/m with 6 atoms in the primitive cell, and ended within 0.03 Å of the higher symmetry of space group P4/nmm.", "The spin density's absolute value adds up to 0.60 μB per formula unit, and the moments within atomic spheres, without their signs, to 0.03. Before it's relaxed, this state lies 3.8 meV per atom below the one without spin, and 4.2 on a finer k-mesh. DFT often gives a metal weak moments that the real one lacks, so this one's may not be real.", "In its magnetic order, a distortion strains the crystal by up to 0.4% and shifts atoms by up to 0.01 Å, which is averaged out in the structure that is given.", "The energy above the hull has no value, since the competing phases weren't searched for spins that no one atom holds, which could lower them too."]}, "run_times": {"this_property": ["r²SCAN+rVV10 single point with band energies (12 atoms, 216 k-points, bands at 59 k-points, spin-polarised): 1.7 min on 4 vCPUs (Intel Xeon).", "r²SCAN+rVV10 single point with band energies, 9 runs (12 atoms, 216 k-points, spin-polarised): from 42 s (bands at 154 k-points) to 3.2 min (bands at 1,373 k-points) on 16 vCPUs (Intel Xeon), summing to 16 min.", "BoltzTraP2, band interpolation and Boltzmann transport, 5 runs (12 atoms): from 4 s (10 bands, 59 irreducible k-points) to 47 s (12 bands, 2,745 irreducible k-points) on 4 vCPUs, summing to 70 s.", "Together these used 4.6 vCPU-hours."]}}